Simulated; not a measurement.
{"formula": "K2NaOI", "space_group": "P4/mmm", "property": "refractive index and optical absorption", "method": {"name": "r²SCAN+rVV10 by independent particles, moved to HSE06's gap, without excitons, local fields, phonons or spin–orbit coupling", "program": "dft", "known_error": "In our tests on 54 crystals with direct gaps over 1.2 eV, it missed the refractive index measured below the gap by 3% on average, while Abbe numbers were about a quarter too high, and absorption near the edge was often only half the measured."}, "notes": ["If p, d or f levels of I form a band edge, spin–orbit coupling mixes them, which can brighten a weak or forbidden transition, though not one that parity forbids, and can shrink the spread between polarisations.", "The onsets share the error of HSE06's gap. In our tests on 150 semiconductors to which it gave 1 to 4 eV, HSE06 missed the measured gap by 0.3 eV on average, and was up to about 1 eV too narrow in ionic ones.", "The remaining notes are on the crystal's structure and ground state.", "The gap in r²SCAN+rVV10 is typically 20 to 30% too narrow, by our tests."], "structure": {"cell": {"a": 5.367, "c": 4.562}, "sites": [["K", "2e", 0, 0.5, 0.5], ["Na", "1a", 0, 0, 0], ["O", "1b", 0, 0, 0.5], ["I", "1c", 0.5, 0.5, 0]], "relaxed_in": "r²SCAN+rVV10", "starting_structure": "a calculated one from the Alexandria database"}, "values": {"refractive_index_at_long_wavelengths": 1.76, "electronic_permittivity": 3.09, "refractive_index_at_589_nm": 1.82, "refractive_index_at_589_nm_by_polarisation": {"across c": 1.83, "along c": 1.81}, "birefringence_at_long_wavelengths": 0.016, "birefringence_at_589_nm": 0.02, "abbe_number": null, "onset_of_direct_absorption_at_1_per_μm_eV": 2.63, "onset_above_band_gap_eV": 0.05, "onset_of_direct_absorption_at_10_per_μm_eV": 4.69, "direct_absorption_at_589_nm_per_μm": 0, "efficiency_of_an_ideal_solar_cell_0.5_μm_thick_by_direct_absorption_percent": 9.2}, "ground_state": {"method": "r²SCAN+rVV10", "program": "dft", "energy_above_hull_meV_per_atom": 49, "magnetic_order": "none"}, "notes_on_the_results": {"notes": ["Every transition is moved up by 0.84 eV, which makes the least direct gap 2.58 eV, as in HSE06. That is also its band gap.", "The transition across r²SCAN+rVV10's least direct gap, at Γ, is weak: its Kane energy 2|p|²/m is 0.90 eV, as a mean over polarisations (1.4 across c and 0.00 along c). That is summed over the 2 transitions within about 0.03 eV of the lowest. The first transition at that point whose mean Kane energy is 1 eV or more lies 3.04 eV higher.", "Some polarisation reaches 1 per μm at 2.61 eV, and at 2.96 eV all of them do, a spread of 0.36 eV. By axis, it is first reached at 2.61 eV across c and 2.96 eV along c.", "Up to 10 eV, the mean ε₂, smoothed by 0.1 eV, has peaks of 2.4 at 6.0 eV, 4.4 at 8.1 eV and 5.3 at 9.1 eV.", "The mean index rises by 0.0868 from 656 to 486 nm, for an Abbe number of 9.5, which doesn't count, since the crystal absorbs at or near those wavelengths.", "Sunlight (AM1.5G) offers 5.3 mA/cm² above the band gap of 2.58 eV, of which a film 500 nm thick on a mirror, with no reflection at its front, absorbs 4.4. With only the radiative loss of a perfect absorber with that gap, a film's efficiency would be 9.2%."]}, "run_times": {"this_property": ["HSE06 single point with band energies (5 atoms, 5×5×5 k-mesh, bands at 3 k-points): 13 s on 16 vCPUs (Intel Xeon).", "r²SCAN+rVV10 single point with independent-particle optics (5 atoms, 128 k-points, 50 bands, k·p interpolation between the k-points): 35 s on 4 vCPUs (Intel Xeon).", "r²SCAN+rVV10 single point with independent-particle optics (5 atoms, 128 k-points, 1 k-point for the optics, 10 empty bands): 17 s on 4 vCPUs (Intel Xeon).", "Together these used 6.9 vCPU-minutes."]}}